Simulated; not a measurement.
{"formula": "Y4Pt3Zn", "space_group": "Pmm2", "property": "optical response and colour of a metal", "method": {"name": "r²SCAN", "program": "dft", "known_error": "In our tests on 21 metals, its reflectance near 633 nm missed the measured one by 4 percentage points in the median, but by 19 to 28 in copper, TiN and AuAl₂, and in an earlier test by 38 in VN."}, "notes": ["The spectrum is that of independent particles, without local fields or spin–orbit coupling. The free electrons' damping isn't calculated, but taken as 0.1 eV. The transitions between bands are smeared by 0.1 eV, and their lifetimes, which would smooth peaks and dips, are left out.", "A reflectance is a flat surface's at normal incidence, and the colour is that of its mirror reflection in daylight. They and ε are means over polarisations. The film is free-standing and has that mean ε, and the sunlight is AM1.5G. The sphere is far smaller than the wavelength, and a value for a range is a mean over photon energy. The dip is the lowest clear local minimum from 390 to 750 nm, and its place is only rough.", "The lowest plasmon is taken as the first energy at which ε₁ rises through zero with an ε₂ under 2, or under 5 if that zero is sharp. The strongest peak of energy loss can lie far higher. Over 8 eV ε₁ often grazes zero, so the plasmon can be many eV wide, and another zero could have counted. Its energy hasn't been tested against measurement."], "structure": {"cell": {"a": 3.796, "b": 4.451, "c": 10.613}, "sites": [["Y", "1a", 0, 0, 0], ["Y", "1b", 0, 0.5, 0.2865], ["Y", "1c", 0.5, 0, 0.5027], ["Y", "1d", 0.5, 0.5, 0.7721], ["Pt", "1a", 0, 0, 0.7283], ["Pt", "1b", 0, 0.5, 0.5532], ["Pt", "1c", 0.5, 0, 0.2147], ["Zn", "1d", 0.5, 0.5, 0.0662]], "relaxed_in": "r²SCAN", "starting_structure": "a calculated one from the Alexandria database"}, "values": {"unscreened_plasma_energy_of_free_electrons_eV": 3.58, "least_unscreened_plasma_energy_over_polarisations_eV": 2.34, "polarisation_of_plasmon_and_onset": "along b", "lowest_plasmon_eV": 12.31, "interband_onset_eV": null, "reflectance_percent": {"450 nm": 46, "550 nm": 42, "633 nm": 52, "650 nm": 56}, "permittivity_at_633_nm": {"ε1": -4.4, "ε2": 9.3}, "dip_in_reflectance": {"wavelength_nm": 560, "reflectance_percent": 41}, "interband_ε2": {"0.5 eV": 83, "0.75 eV": 56, "1 eV": 36, "1.25 eV": 29, "1.5 eV": 20, "2 eV": 8.8, "3 eV": 11, "5 eV": 7.2}, "plasmonic_quality_−ε1/ε2_at_633_nm": 0.48, "colour_CIELAB": {"L*": 72, "a*": 5, "b*": -2, "C*": 5}, "sunlight_absorbed_by_an_opaque_piece_percent": 40, "daylight_through_a_10_nm_film_percent": 39, "width_of_hyperbolic_range_eV": 0.0, "absorption_of_a_small_sphere_in_water_um2_per_um3": {"400 to 700 nm": 22, "700 to 1350 nm": 5.7}, "mean_interband_ε2_from_800_to_2500_nm": 42}, "ground_state": {"method": "r²SCAN", "program": "dft", "energy_above_hull_meV_per_atom": 0, "magnetic_order": "none"}, "notes_on_the_results": {"notes": ["The free electrons' plasma energy is 3.58 eV (4.0 along a, 4.1 along b and 2.3 along c). The plasmon is given for light polarised along b, where the crystal conducts best. That polarisation's ε₁ first rises through zero at 2.03 eV, but with an ε₂ of 7.4 that is too damped to count as a plasmon. The lowest zero that is sharp, or has little loss, is the plasmon at 12.31 eV.", "Up to 8 eV, the mean ε₂ of the transitions between bands has a local peak of 12 at 2.5 eV. For light polarised along b, the ε₂ of the transitions between bands is already over 1 at 0.3 eV, the lowest energy that is looked at, so no onset is given. A clear window, in which it stays under 1 just above the plasmon, is looked for only where the plasmon lies under 5 eV.", "At 633 nm, by axis, ε is −3.9 + 9.1i along a, −1.8 + 7.3i along b and −7.6 + 11i along c. Depending on the polarisation, it reflects 52% along a, 43% along b and 62% along c, a contrast of 18 points by the unrounded values.", "Between 0.5 and 5 eV, a small sphere of it in water absorbs with its most prominent peak at 2.00 eV, where its cross-section for each volume is 23 μm² per μm³ and ε is −0.65 + 7.3i for the polarisation that absorbs most. By 5 eV that cross-section has risen further, to 67. The sphere's plasmon needs ε₁ near −3.5 and a small ε₂.", "From 2.03 eV to 3.08 eV, ε₁ is negative for one polarisation and positive for another, and that is the widest of several such stretches. But to count as hyperbolic it has to be larger in size than ε₂ in both, and no such range is 0.05 eV wide. Within that stretch it comes nearest at 2.16 eV, where ε is 1.3 + 11i along a, 2.7 + 8.9i along b and −2.8 + 9.2i along c."]}, "run_times": {"this_property": ["r²SCAN single point with independent-particle optics (8 atoms, 336 k-points, 168-point k-mesh for the optics, 144 bands, k·p interpolation between the k-points): 1.9 min on 4 vCPUs (AMD EPYC)."]}}